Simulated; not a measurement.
{"formula": "ZrNiSn", "space_group": "F-43m", "property": "an insulator's quasiparticle gap, as photoemission measures it", "method": {"name": "G₀W₀, starting from the crystal as relaxed in r²SCAN", "program": "dft", "settings": {"start": "HSE06"}, "as_run": ["G₀W₀ from HSE06, by the DFT code, on the structure that r²SCAN relaxed in the DFT code, with the screening's full dependence on frequency and without spin–orbit coupling or phonons."], "by_quantity": ["band gap, least direct gap: G₀W₀ from HSE06"], "in_general": "One step of many-body perturbation theory corrects a starting functional's band edges for screened exchange and correlation. Excitons, phonons and spin–orbit coupling, which usually lower absorption edges, are left out. Started from r²SCAN it averaged 0.1 eV above 24 simple solids' measured gaps, and started from HSE06 0.3, scattering by 0.2. Those tests extrapolated the basis, where this calculation takes the DFT code's correction for it, and their errors needn't hold where compact d or f levels form a band edge. The DFT code calculates the quasiparticle levels. Our own scripts extrapolate them in k-points, apply the DFT code's correction for the incomplete basis, interpolate the corrections onto the crystal's denser bands, and for heavy atoms may estimate spin–orbit coupling from its effect in r²SCAN."}, "notes": ["G₀W₀ from HSE06, by the DFT code, on the structure that r²SCAN relaxed in the DFT code, with the screening's full dependence on frequency and without spin–orbit coupling or phonons."], "caution": "Some of these results are doubtful; see the notes after them.", "structure": {"cell": {"a": 6.114}, "sites": [["Zr", "4a", 0, 0, 0], ["Ni", "4c", 0.25, 0.25, 0.25], ["Sn", "4b", 0.5, 0.5, 0.5]], "relaxed_in": "r²SCAN", "starting_structure": "a calculated one from the Materials Project"}, "values": {"band_gap_by_G₀W₀_from_HSE06_in_eV": 0.77, "least_direct_gap_by_G₀W₀_from_HSE06_in_eV": 1.37, "excess_of_the_least_direct_gap_over_the_band_gap_by_G₀W₀_from_HSE06_in_eV": 0.6}, "notes_on_the_results": {"notes": ["Band gap by G₀W₀: 0.77 eV, indirect, from Γ to X. The least direct gap is 1.37 eV, at X.", "In HSE06, G₀W₀'s two edge states lie 0.58 eV apart. With bare exact exchange in place of HSE06's exchange and correlation they would lie 2.3 eV apart, so screening takes back 1.5 eV. The quasiparticles' weights Z are 0.77 at the top and 0.74 at the bottom.", "Convergence: 216 k-points, with the screening and the empty bands cut off at 100 eV, give an unconverged 1.10 eV between the final edge states. Extrapolating the mesh, from 128 and 216 points, changes that by 0.00 eV. The DFT code's own correction for the incomplete basis, taken from two further runs on that finer mesh, one without it and one with it and with the program's own choice of bands and screening cutoff, changes those states' separation by −0.33 eV. The numerical error is about ±0.25 eV, mostly from the basis. That error's share from the basis isn't measured for this crystal, but is taken as 40% of the correction, and at least 0.25 eV.", "The compact d levels of Ni converge very slowly with the basis in GW, so where they form a band edge, the gap rests on the DFT code's correction for that basis, and may be off by a few tenths of an eV. If the gap lies between d levels of Ni, it is among the least sure in GW, and two starts can differ by over 0.5 eV. Spin–orbit coupling changes r²SCAN's gap by under 0.02 eV."], "on_the_method": {"caveats": ["The compact d levels of Ni converge very slowly with the basis in GW, so where they form a band edge, the gap rests on the DFT code's correction for that basis, and may be off by a few tenths of an eV.", "The numerical error is about ±0.25 eV, mostly from the basis. That error's share from the basis isn't measured for this crystal, but is taken as 40% of the correction, and at least 0.25 eV."], "uncertainty_of_the_calculation": {"band gap": "0.25 eV"}}}, "run_times": {"this_calculation": ["G₀W₀@HSE06 quasiparticle energies with their ground state, 2 runs (3 atoms, 152 bands, 100 eV screening cutoff): 2.1 min (128 k-points) and 4.0 min (6×6×6 k-mesh) on 4 vCPUs (AMD EPYC).", "G₀W₀@HSE06 quasiparticle energies without the basis correction, with their ground state (3 atoms, 6×6×6 k-mesh, 152 bands, 100 eV screening cutoff): 27 s on 4 vCPUs (Intel Xeon).", "G₀W₀@HSE06 quasiparticle energies with the basis correction, with their ground state (3 atoms, 6×6×6 k-mesh, 111 bands, 100 eV screening cutoff): 32 s on 4 vCPUs (Intel Xeon).", "r²SCAN single point with band energies, 2 runs (3 atoms, 7×7×7 k-mesh): 3 s (bands at 2 k-points) and 4 s (bands at 19 k-points) on 4 vCPUs (AMD EPYC).", "r²SCAN+SOC single point with band energies (3 atoms, 7×7×7 k-mesh, with a search for the band edges over many further k-points): 37 s on 4 vCPUs (AMD EPYC).", "Together these used 32 vCPU-minutes."]}}